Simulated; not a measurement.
{"formula": "Pt6Zn2B", "space_group": "Fm-3m", "property": "Bader charges", "method": {"name": "r²SCAN, with Bader's analysis of the density", "program": "our DFT code", "known_error": "In our tests on over 100 crystals, our DFT code's and VASP's mean charges of an element differed by 0.01 e in the median, and by about 0.3 e at most, in perchlorates, where our DFT code's match a calculation with all the electrons."}, "notes": ["A Bader charge is not an oxidation state: in a salt it's usually smaller, and in an alloy it also counts how the atoms share the space.", "Our own script averages the atoms' charges, and gives any maximum of the density on a bond between two like atoms of a non-metal or metalloid to those atoms.", "Electrons between the atoms, as in an electride, count as an atom's unless the density has a maximum there.", "The values leave out spin–orbit coupling."], "values": {"mean_charges_e": {"Pt": -0.36, "Zn": 0.8, "B": 0.55}, "mean_basin_volumes_Å3": {"Pt": 17.2, "Zn": 10.7, "B": 4.6}}, "structure": {"cell": {"a": 8.02}, "sites": [["Pt", "24e", 0.2573, 0, 0], ["Zn", "8c", 0.25, 0.25, 0.25], ["B", "4a", 0, 0, 0]], "relaxed_in": "r²SCAN", "starting_structure": "a calculated one from the Alexandria database"}, "ground_state": {"method": "r²SCAN", "program": "our DFT code", "energy_above_hull_meV_per_atom": 0, "magnetic_order": "none"}, "run_times": {"this_property": ["Our DFT code, r²SCAN single point with Bader charges (9 atoms, 9×9×9 k-mesh): 26 s on 4 vCPUs (AMD EPYC)."]}}